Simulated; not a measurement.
{"formula": "BaCu3F9", "space_group": "Amm2", "property": "Bader charges", "method": {"name": "r²SCAN, with Bader's analysis of the density", "program": "our DFT code", "known_error": "In our tests on over 100 crystals, our DFT code's and VASP's mean charges of an element differed by 0.01 e in the median, and by about 0.3 e at most, in perchlorates, where our DFT code's match a calculation with all the electrons."}, "notes": ["Sites are numbered by element in the order of the structure's list, and are given only where an element's atoms differ by 0.05 e or more.", "A Bader charge is not an oxidation state: in a salt it's usually smaller, and in an alloy it also counts how the atoms share the space.", "Our own script averages the atoms' charges, and gives any maximum of the density on a bond between two like atoms of a non-metal or metalloid to those atoms.", "The remaining notes are on the crystal's structure and ground state.", "r²SCAN can choose the wrong magnetic order, or give one to a crystal that really has none."], "caution": "The crystal's structure or ground state is in some doubt; see the notes after the results.", "values": {"mean_charges_e": {"Ba": 1.77, "Cu": 1.56, "F": -0.72}, "charges_of_unlike_sites_e": {"Cu1": 1.6, "Cu2": 1.55, "F1": -0.7, "F2": -0.71, "F3": -0.76, "F4": -0.7, "F5": -0.71}, "mean_basin_volumes_Å3": {"Ba": 27.5, "Cu": 8.1, "F": 14.0}}, "structure": {"cell": {"a": 3.815, "b": 13.177, "c": 7.104}, "sites": [["Ba", "2a", 0, 0, 0], ["Cu", "2b", 0.5, 0, 0.4287], ["Cu", "4e", 0.5, 0.2481, 0.6727], ["F", "2a", 0, 0, 0.4033], ["F", "4d", 0, 0.2422, 0.1737], ["F", "4e", 0.5, 0.0917, 0.2058], ["F", "4e", 0.5, 0.0978, 0.6214], ["F", "4e", 0.5, 0.198, 0.9224]], "relaxed_in": "r²SCAN", "starting_structure": "a calculated one from the Alexandria database"}, "ground_state": {"method": "r²SCAN", "program": "our DFT code", "energy_above_hull_meV_per_atom": 99, "magnetic_order": "antiferromagnetic"}, "notes_on_the_results": {"notes": ["The remaining notes are on the crystal's structure and ground state.", "The crystal's relaxation began in space group P6/mmm with 13 atoms in the primitive cell, and didn't keep that symmetry.", "Against the structure on which the magnetic orders were first compared, the lowest one's relaxation strains the crystal by up to 5.3% and shifts atoms by up to 0.54 Å.", "Without a U, the gap in r²SCAN of a compound with moments on an open d shell can be several times too narrow."]}, "run_times": {"this_property": ["Our DFT code, r²SCAN single point with Bader charges (26 atoms, 135 k-points, spin-polarised): 55 s on 16 vCPUs (AMD EPYC)."]}}